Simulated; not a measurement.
{"formula": "Cu2CdGeSe3S", "space_group": "Cm", "property": "piezoelectric response", "method": {"name": "r²SCAN, from the Berry phases and stresses of strained cells, the Born charges and the vibrations at Γ, at 0 K", "program": "dft", "known_error": "In our tests of r²SCAN on three crystals like wurtzite, d₃₃ was 2 to 20% from the measured one, and a soft crystal's coefficients, or those whose electrons' and atoms' parts largely cancel, can be much further off."}, "notes": ["The coefficients are the independent ones of one domain, in Voigt's notation, with x along a and y in the plane of a and b. e is for a held strain, and d for a free crystal.", "The remaining notes are on the crystal's structure and ground state.", "r²SCAN puts Cu's and Ag's filled d levels too high, so such a compound's gap is typically 0.6 to 1.1 eV too narrow, and can close."], "caution": "Some of these results are doubtful; see the notes after them.", "values": {"largest_longitudinal_e_C_per_m2": 0.19, "largest_longitudinal_d_pC_per_N": 2.3, "largest_shear_d_pC_per_N": 4.8, "size_of_hydrostatic_d_pC_per_N": 0.9, "largest_longitudinal_g_mV_m_per_N": 19.1, "largest_thickness_coupling_k2_percent": 0.2, "largest_shear_thickness_coupling_k2_percent": 0.6, "largest_clamped_film_e31f_C_per_m2": 0.15, "largest_harvesting_figure_GPa": 0.2, "e_C_per_m2": {"e11": -0.01, "e12": 0.02, "e13": 0.02, "e15": -0.11, "e24": 0.16, "e26": 0.03, "e31": -0.01, "e32": 0.13, "e33": 0.06, "e35": 0.0}, "d_pC_per_N": {"d11": -0.3, "d12": 0.1, "d13": 0.3, "d15": -3.2, "d24": 4.5, "d26": 1.8, "d31": -0.7, "d32": 1.1, "d33": 0.5, "d35": -0.1}, "elastic_constants_GPa": {"C11": 110, "C12": 37.1, "C13": 56.3, "C22": 115, "C23": 55.5, "C33": 83.4, "C44": 35.2, "C55": 35.9, "C66": 16.0, "C15": -0.6, "C25": 0.3, "C35": -0.8, "C46": -0.4}}, "structure": {"cell": {"a": 8.054, "b": 8.074, "c": 6.76, "beta": 126.05}, "sites": [["Cu", "4b", 0, 0.2356, 0], ["Cd", "2a", 0.4869, 0, 0.4781], ["Ge", "2a", 0.9993, 0, 0.4831], ["Se", "2a", 0.6307, 0, 0.2102], ["Se", "4b", 0.1311, 0.2315, 0.757], ["S", "2a", 0.0929, 0, 0.2239]], "relaxed_in": "r²SCAN", "starting_structure": "a calculated one from the Open Quantum Materials Database"}, "ground_state": {"method": "r²SCAN", "program": "dft", "energy_above_hull_meV_per_atom": 9, "magnetic_order": "none"}, "notes_on_the_results": {"notes": ["The longitudinal e is largest in size along (x, y, z) = (0.06, 0.78, 0.62), at +0.19 C/m². Of that, −0.67 comes from the electrons with the atoms held, and +0.86 from the atoms' shifts.", "A plate's most nearly longitudinal thickness vibration has a coupling k² of up to 0.2%, with the plate's normal along (x, y, z) = (0.07, 0.76, 0.64). Along it, the static permittivity with the cell held is 13.7, and the stiffness against stretching is 114 GPa. A shear thickness vibration's k² is up to 0.6%, with the normal along b. Its motion is along (x, y, z) = (−0.02, 0.00, 1.00), with an e of 0.16 C/m² in size and a stiffness at zero field of 35.2 GPa. The static permittivity along that normal is 13.7.", "In a film that its substrate holds in the plane, the transverse coefficient e₃₁,f, which is the charge on its faces for a stretch in the plane, is up to 0.15 C/m² in size, with the film's normal along (x, y, z) = (0.65, 0.76, 0.00). With that normal, e₃₁,f is −0.15 C/m² for a stretch along (x, y, z) = (0.57, −0.49, 0.66), against +0.12 for one across that. Of the −0.15, +0.66 comes from the electrons with the atoms held, and −0.81 from the atoms' shifts. The harvesting figure e₃₁,f²/ε is up to 0.2 GPa, with the normal along (x, y, z) = (0.65, 0.76, 0.00), where the film's relative permittivity is 13.6.", "In size, the largest longitudinal d is 2.3 pC/N, along (x, y, z) = (0.11, 0.80, 0.59). The largest voltage coefficient g of a plate with electrodes on its faces, which is d over the free crystal's permittivity, both along its normal, is 19.1 mV m/N, along (x, y, z) = (0.11, 0.80, 0.59). The largest shear coefficient of any cut is 4.8 pC/N in size, with the field along b, and the shear in a plane that contains the field. The hydrostatic coefficient, which is the polarisation that an equal pressure on all sides gives, is 0.9 pC/N in size.", "The electrons' and the atoms' parts largely cancel, so e and the figures that follow from it are rough."]}, "run_times": {"this_property": ["r²SCAN DFPT Γ-point phonons, permittivity and Born charges with their ground state (8 atoms, 245 k-points, 1,215-point k-mesh for the density and further k-points of its own for the field's response): 3.2 min on 16 vCPUs (AMD EPYC).", "r²SCAN single point with Berry-phase polarisation, 9 runs (8 atoms, 448 k-points): 32 to 78 s each on 16 vCPUs, summing to 8.2 min.", "Together these used 3.0 vCPU-hours."]}}